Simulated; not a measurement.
{"formula": "Tl3Tb2HoTe6", "space_group": "C2/m", "property": "band gap", "method": {"name": "HSE06, without phonons or spin–orbit coupling, but for the values that name the coupling", "program": "our DFT code", "known_error": "In our tests on six semiconductors with 4f electrons in the core, HSE06's gap was narrower than the measured one, mostly an edge of absorption, by 0.35 eV on average and by up to 0.6."}, "notes": ["HSE06's band edges were sought on its k-mesh, at points where the ground state's bands lie at or near their edges, and where its own levels pointed to a narrower gap. So a place that symmetry doesn't fix is usually taken from those bands, and is only rough.", "Real 4f levels can lie within the gap, and absorb light below it.", "Coordinates of k are in the reciprocal axes of the conventional cell.", "The remaining notes are on the crystal's structure and ground state.", "Tb and Ho are calculated as trivalent, with their 4f electrons held in the core, so those moments and levels are left out. Their PAW files are pslibrary's, regenerated with an added f projector that was set by agreement with VASP.", "The ground state's values with spin–orbit coupling are our DFT code's without it, plus the changes that VASP finds in r²SCAN, since our DFT code can't add it with our PAW files that hold 4f electrons in the core."], "caution": "The crystal's structure or ground state is in some doubt; see the notes after the results.", "structure": {"cell": {"a": 7.63, "b": 13.216, "c": 8.48, "beta": 107.45}, "sites": [["Tl", "2a", 0, 0, 0], ["Tl", "4g", 0, 0.3325, 0], ["Tb", "4h", 0, 0.1666, 0.5], ["Ho", "2d", 0, 0.5, 0.5], ["Te", "4i", 0.2409, 0, 0.7161], ["Te", "8j", 0.2374, 0.3344, 0.7154]], "relaxed_in": "r²SCAN+rVV10", "starting_structure": "a calculated one from the Alexandria database"}, "values": {"band_gap_eV": 0.94, "gap_type": "indirect", "valence_top_at": "zone-boundary point k = (0, 0, 0.5)", "conduction_bottom_at": "zone-boundary point k = (0.5, 0.5, −0.5)", "least_direct_gap_eV": 1.61, "least_direct_gap_at": "near k = (0, 0.1, 0.5)", "band_gap_with_spin_orbit_eV": 0.82, "least_direct_gap_with_spin_orbit_eV": 1.36}, "ground_state": {"method": "r²SCAN+rVV10", "program": "our DFT code", "energy_above_hull_meV_per_atom": 0, "band_gap_eV": 0.73, "band_gap_with_spin_orbit_eV": 0.6, "magnetic_order_without_4f_moments": "none"}, "notes_on_the_results": {"notes": ["The gap with spin–orbit coupling is HSE06's, less the 0.12 eV that the coupling takes from the gap in VASP's r²SCAN on this structure. That is only an estimate, and may be too wide, since VASP's band edges weren't searched for. The least direct gap with it is estimated in the same way. The coupling can't be added in our DFT code, since our PAW files with 4f electrons in the core are only scalar-relativistic.", "The remaining notes are on the crystal's structure and ground state.", "The ground state's band edges weren't searched for again with spin–orbit coupling, so its gap with that may be too wide."]}, "run_times": {"this_property": ["Our DFT code, HSE06 single point with band energies (12 atoms, 36 k-points, bands at 6 k-points): 7.3 min on 16 vCPUs (Intel Xeon)."]}}